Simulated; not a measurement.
{"formula": "SrCa2GeN", "space_group": "P4/mmm", "property": "optical response and colour of a metal", "method": {"name": "r²SCAN", "program": "dft", "known_error": "In our tests on 21 metals, its reflectance near 633 nm missed the measured one by 4 percentage points in the median, but by 19 to 28 in copper, TiN and AuAl₂, and in an earlier test by 38 in VN."}, "notes": ["The spectrum is that of independent particles, without local fields or spin–orbit coupling. The free electrons' damping isn't calculated, but taken as 0.1 eV. The transitions between bands are smeared by 0.1 eV, and their lifetimes, which would smooth peaks and dips, are left out.", "A reflectance is a flat surface's at normal incidence, and the colour is that of its mirror reflection in daylight. They and ε are means over polarisations. The film is free-standing and has that mean ε, and the sunlight is AM1.5G. The sphere is far smaller than the wavelength, and a value for a range is a mean over photon energy. The dip is the lowest clear local minimum from 390 to 750 nm, and its place is only rough.", "These are the figures of the magnetic order that is given, and can change much with that order. The plasma energy and colour can be far off if the moments are false.", "The lowest plasmon is taken as the first energy at which ε₁ rises through zero with an ε₂ under 2, or under 5 if that zero is sharp. The strongest peak of energy loss can lie far higher. Over 8 eV ε₁ often grazes zero, so the plasmon can be many eV wide, and another zero could have counted. Its energy hasn't been tested against measurement."], "caution": "The crystal's structure or ground state is in some doubt; see the notes after the results.", "values": {"unscreened_plasma_energy_of_free_electrons_eV": 2.6, "least_unscreened_plasma_energy_over_polarisations_eV": 1.5, "polarisation_of_plasmon_and_onset": "across c", "lowest_plasmon_eV": 10.51, "interband_onset_eV": null, "reflectance_percent": {"450 nm": 26, "550 nm": 18, "633 nm": 14, "650 nm": 19}, "permittivity_at_633_nm": {"ε1": 4.1, "ε2": 1.5}, "dip_in_reflectance": {"wavelength_nm": 620, "reflectance_percent": 13}, "interband_ε2": {"0.5 eV": 12, "0.75 eV": 15, "1 eV": 10, "1.25 eV": 4.5, "1.5 eV": 2.9, "2 eV": 1.5, "3 eV": 5.5, "5 eV": 5.5}, "colour_CIELAB": {"L*": 49, "a*": 0, "b*": -15, "C*": 15}, "sunlight_absorbed_by_an_opaque_piece_percent": 67, "daylight_through_a_10_nm_film_percent": 73, "width_of_hyperbolic_range_eV": 0.0, "absorption_of_a_small_sphere_in_water_um2_per_um3": {"400 to 700 nm": 8.3, "700 to 1350 nm": 17}, "mean_interband_ε2_from_800_to_2500_nm": 9.0}, "structure": {"cell": {"a": 4.799, "c": 5.174}, "sites": [["Sr", "1a", 0, 0, 0], ["Ca", "2e", 0, 0.5, 0.5], ["Ge", "1c", 0.5, 0.5, 0], ["N", "1b", 0, 0, 0.5]], "relaxed_in": "r²SCAN", "starting_structure": "a calculated one from the Alexandria database"}, "ground_state": {"method": "r²SCAN", "program": "dft", "energy_above_hull_meV_per_atom": 56, "magnetic_order": "antiferromagnetic", "kind_of_order_is_decided_in_this_method": false}, "notes_on_the_results": {"notes": ["The free electrons' plasma energy is 2.60 eV (3.0 across c and 1.5 along c). The plasmon is given for light polarised across c, where the crystal conducts best. That polarisation's ε₁ first rises through zero at 1.88 eV, but with an ε₂ of 2.1 that is too damped to count as a plasmon. With such a loss a zero counts only if its width is under a fifth of its energy, and this one's width is 0.53 eV. The lowest zero that is sharp, or has little loss, is the plasmon at 10.51 eV. By axis, the lowest plasmons are: none under 8 eV (a zero at 1.88 eV is too damped) across c and 1.24 eV (a zero at 0.47 eV is too damped) along c.", "Up to 8 eV, the mean ε₂ of the transitions between bands has a local peak of 13 at 3.8 eV. For light polarised across c, the ε₂ of the transitions between bands is already over 1 at 0.3 eV, the lowest energy that is looked at, so no onset is given. But it falls under 1 higher up. Counting only energies below 5 eV, it stays there longest from 2.00 eV, and that stretch ends at 2.34 eV. A clear window, in which it stays under 1 just above the plasmon, is looked for only where the plasmon lies under 5 eV.", "At 633 nm, by axis, ε is 0.99 + 1.2i across c and 10 + 1.9i along c. Depending on the polarisation, it reflects 7% across c and 28% along c, a contrast of 22 points by the unrounded values.", "Between 0.5 and 5 eV, a small sphere of it in water absorbs with its most prominent peak at 1.19 eV, where its cross-section for each volume is 23 μm² per μm³ and ε is −1.6 + 3.4i for the polarisation that absorbs most. By 5 eV that cross-section has risen further, to 91. The sphere's plasmon needs ε₁ near −3.5 and a small ε₂.", "From 5.89 eV to 6.73 eV, ε₁ is negative for one polarisation and positive for another, and that is the widest of several such stretches. But to count as hyperbolic it has to be larger in size than ε₂ in both, and no such range is 0.05 eV wide. Within that stretch it comes nearest at 6.66 eV, where ε is 0.45 + 3.3i across c and −0.21 + 1.3i along c.", "The remaining notes are on the crystal's structure and ground state.", "The magnetic order is undecided, since the lowest states are too close to rank with confidence. DFT often gives a metal weak moments that the real one lacks, so this one's may not be real."]}, "run_times": {"this_property": ["r²SCAN single point with independent-particle optics (10 atoms, 384 k-points, 192-point k-mesh for the optics, 147 bands, k·p interpolation between the k-points, spin-polarised): 33 s on 16 vCPUs (AMD EPYC)."]}}